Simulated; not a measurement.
{"property": "charge levels of a point defect", "host": "tetragonal SrTiO₃", "formula": "SrTiO3", "space_group": "I4/mcm", "defect": "Sc on a site of Ti", "symbol": "Sc_Ti", "method": "The defects' values and the gaps are calculated by DFT, and not measured. The main ones are the hybrid HSE06's, with r²SCAN's beside them where those were obtained. The program is the DFT code, a plane-wave PAW code, at 420 eV, with one mean-value k-point in each supercell. In every functional the cell is held at r²SCAN's lattice, and the host's sites and the distances between them are r²SCAN's. At each charge r²SCAN relaxed many starts in the small cell (sites, bonds made or broken, spins and random moves), and the best of those in the main cell. HSE06 then relaxed the best few at the charges that might be stable, with further starts where a carrier might settle on one atom. Charged cells have Kumagai and Oba's correction (Phys. Rev. B 89, 195205), by our own code, with the static permittivity. Band edges are the perfect crystal's in the same functional, a hybrid's from a coarse mesh plus r²SCAN's change to a fine one, and they aren't shifted to the measured gap. As a check of the size, r²SCAN's lowest structures were relaxed again in the large cell. There is no spin–orbit coupling, dispersion term or vibrational energy. Each run's spin is collinear and fixed. Open shells with no net spin were tried only on dangling bonds in a covalent crystal, or where some moments had turned over by themselves. Holes on separate anions were mostly tried only with parallel spins, so their net spin is undecided.", "known_error": "Against 60 measured levels of pairs, most of them in Si and none a deep one in an oxide, this method's HSE06 missed by 0.09 eV on average and by at most 0.42, so close levels or spins may be in the wrong order, and 14 of the 60 came out metastable or at or beyond a band's edge. Against 18 measured binding energies HSE06 missed by 0.21 eV on average and by at most 0.74, nearly always binding too strongly. Other functionals' values weren't checked against measurements. Levels in wide-gap oxides and nitrides are probably less sure, since they move with the share of exact exchange. The large cell moved about 95% of r²SCAN's levels and bindings by 0.09 eV or less, though it tends to move a layered host's further. Searching 61 defects again, with three times the random moves, found a lower state in HSE06 for 5 of them, by 0.2 to 0.5 eV, and at 7 of 183 stable charges.", "definitions": "Each charge has the lowest sites, shape and spin that were found for it, so a level may join states on unlike sites. Levels are thermodynamic. Stable charges, structures and unlabelled values are HSE06's. A level at or just beyond an edge is of a localised state, and may lie inside the real gap, above all where HSE06's is too narrow. Another functional's values are for the same charges, from its own valence band, and may lie outside its own gap. They're left out where no such state was obtained in it, or its lowest isn't counted. A state isn't counted if a carrier has over 30% of its weight spread on the far half of the atoms, so shallow, hydrogen-like levels are missing, and such a donor or acceptor shows as charged across the gap. Nor is one in which the host breaks down at an extreme charge, by joining its anions with more holes than the parts bring or by further atoms leaving their sites, though most that have a milder charge's shape do count, as do most pairs with v_O at +2. Such states weren't searched in full. A state's energy is its cell's less the perfect cell's, with its electrons exchanged at the valence band's top and no reservoir for its atoms. Its nearest atoms are in Å from its middle. An atom's moment is the spin in its share of the cell, which can be a neighbour's dangling bond's. A small v is a vacancy.", "notes_with_values_in_HSE06_unless_they_name_another_method": ["Some of these results are doubtful; see the notes after them."], "band_gap_eV": {"HSE06": 3.39, "r2SCAN": 2.31}, "stable_charges_in_HSE06": [-1], "charge_transition_levels": [], "states": [{"method": "HSE06", "charge": -1, "stable_for_fermi_levels_eV": [0.0, 3.39], "net_spin_μB": 0, "structure": "One Sc lies on a 6-fold site of Ti, with 6 O at 2.04 to 2.07 Å.", "energy_eV": {"HSE06": 365.411}, "of_which_Kumagai_Oba_correction_eV": -0.025, "nearest_atoms": ["Sc 0.00 0.00 0.00", "O -0.01 0.10 -2.04", "O 1.54 1.34 0.12", "O 1.29 -1.58 -0.02", "O -1.34 1.56 0.07", "O -1.59 -1.32 -0.06", "O -0.06 -0.11 2.06", "Sr -2.77 0.01 1.96", "Sr 0.02 -2.77 1.95", "Sr -2.76 0.01 -2.00", "Sr 0.02 2.79 1.96", "Sr 0.02 2.77 -1.99", "Sr 2.80 0.00 1.96", "Sr 0.01 -2.77 -1.99", "Sr 2.78 0.01 -1.99"]}], "search": {"charges_tried": [-5, -4, -3, -2, -1, 0, 1, 2], "r2SCAN_relaxations_in_the_small_cell": 193, "r2SCAN_relaxations_in_the_main_cell": 10, "HSE06_relaxations": 16}, "host_crystal": {"lattice": "relaxed in r²SCAN", "primitive_cell_Å": ["-5.5180 0.0000 0.0000", "0.0000 -5.5180 0.0000", "2.7590 2.7590 3.9136"], "atoms_Å": ["Sr 0.0000 -2.7590 1.9568", "Sr -2.7590 0.0000 1.9568", "Ti 0.0000 0.0000 0.0000", "Ti -2.7590 -2.7590 0.0000", "O 0.0001 -0.0001 1.9568", "O -2.7591 -2.7589 1.9568", "O -1.4723 1.2867 3.9136", "O -1.2866 -4.0456 0.0000", "O -4.0456 -4.2313 0.0000", "O -1.4724 -1.2866 0.0000"], "static_permittivity_in_r2SCAN_xx_yy_zz": ["taken as 300, since a polar vibration is very soft", "taken as 300, since a polar vibration is very soft", "taken as 300, since a polar vibration is very soft"], "supercells": {"small": {"atoms": 70, "nearest_image_Å": 9.6}, "main": {"atoms": 130, "nearest_image_Å": 12.3, "matrix": [[-2, 1, 0], [-1, -1, 1], [2, 1, 3]], "k_point": [0.23, -0.23, -0.292]}, "large": {"atoms": 270, "nearest_image_Å": 16.6}}}, "notes_on_the_results": {"notes_with_values_in_HSE06_unless_they_name_another_method": ["This host has a very soft polar vibration, so its defects' energies depend more than most on the cell and the lattice.", "In HSE06 the host traps a hole by itself, 0.29 eV from the band's edge, so a further one that a defect holds no more than 0.05 eV deeper isn't counted."]}, "run_times": ["search of many r²SCAN relaxations, four at a time, in the small cell, 8 runs (70 atoms): 267 to 917 s each on 16 vCPUs (AMD EPYC).", "r²SCAN relaxation, in the main cell, 11 runs: 41 to 334 s each on 8 vCPUs (AMD EPYC).", "HSE06 band edges, in the primitive cell (10 atoms): 23 s on 32 vCPUs (AMD EPYC).", "r²SCAN band edges, in the primitive cell, 2 runs (10 atoms): 7 to 30 s each on 32 vCPUs (AMD EPYC).", "HSE06 relaxation, in the main cell, 17 runs: 7 to 40 s each on one H100.", "r²SCAN relaxation, in the large cell, 2 runs: 4 to 7 s each on one H100."]}